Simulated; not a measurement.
{"material": "amorphous Si₇₂Mg₂₈ oxynitride with 21% N", "family": "silicate, aluminate and oxynitride glasses", "design": {"Al": 0, "Mg": 28, "Sr": 0, "La": 0, "Y": 0, "Sc": 0, "Ta": 0, "Ti": 0, "nitrogen": 21}, "nominal_atomic_percent": {"Si": 28.16, "Mg": 10.95, "O": 48.1, "N": 12.79}, "method": "A learned potential (a NEP fitted to r²SCAN) cooled 16 melts of about 401 atoms from 4095 K at 7 K/ps in LAMMPS. Anions were kept from pairing in the melts, and any percentage of N in the name is of the anions. The densities and neighbours are the potential's, at 300 K, over the 16 that stayed amorphous. The mean coordination counts the anions around a cation, which lie within 2.7 Å of Mg and 2.1 Å of Si, or 0.1 Å more for nitrogen. The neighbours are counted in the same way. The rest are means over small cells, which the potential quenched faster. r²SCAN in the DFT code relaxed the atoms without spin, in a cell whose volume the potential had set, and HSE06 was run on the result. A gap lies between a cell's highest filled and lowest empty levels at Γ, so tail and defect states count. The formation energy is from the elements' crystals and O₂ and N₂ molecules, with no correction. The quench is many orders of magnitude faster than any real melt's, and the glass has no hydrogen or pores, so a deposited film may be denser or lighter. This composition may crystallise, unmix or lose nitrogen when it is really melted.", "check_against_measurements": {"summary": "This method's density was compared with 56 measurements on bulk silicate, aluminate and oxynitride glasses, of which 23 were new after the potential's last refit. It was 4% low on average and 11% low at worst, in the only glass with Ta, and a change between two glasses was off by 3.7% (root mean square). Only one glass had Ti, and every one with nitrogen also had Mg, Sr, Sc, Y or La. The number density is the same quantity over the known mean mass, so it has the same errors. No deposited film was compared, and nor was any gap, formation energy or coordination number.", "properties": {"density": {"bar": "met", "least_change_taken_as_resolved": "8%"}, "number density": {"bar": "met", "least_change_taken_as_resolved": "8%"}}}, "density_g_per_cm3": {"mean": 2.621, "standard_error": 0.011}, "atoms_per_nm3": {"mean": 78.69, "standard_error": 0.334}, "mean_coordination": {"mean": 4.203, "standard_error": 0.01}, "formation_energy_ev_per_atom": {"mean": -2.476, "standard_error": 0.006}, "r2scan_gap_ev": {"mean": 3.819, "standard_error": 0.116}, "hse06_gap_ev": {"mean": 4.756, "standard_error": 0.118}, "each_glass_density_g_per_cm3": [2.686, 2.622, 2.625, 2.683, 2.574, 2.529, 2.631, 2.64, 2.629, 2.616, 2.552, 2.636, 2.622, 2.688, 2.597, 2.604], "neighbours": {"Mg": {"O": {"number": 3.848, "distance_angstrom": 2.104}, "N": {"number": 0.859, "distance_angstrom": 2.191}}, "Si": {"O": {"number": 2.878, "distance_angstrom": 1.642}, "N": {"number": 1.128, "distance_angstrom": 1.72}}}, "small_cells": {"asked": 6, "relaxed": 6, "with_hse06": 6, "whose_relaxation_ended_early": 0, "with_crystalline_order": 0}, "run_times": ["a learned potential's quench at 7 K/ps in LAMMPS, 4 melts to a run, 4 runs (399 to 404 atoms): 4,891 to 6,106 s each on 4 vCPUs (AMD EPYC).", "a learned potential's quench of 6 small cells in LAMMPS (79 atoms): 407 s on 4 vCPUs (AMD EPYC).", "r²SCAN relaxation, 6 runs (77 to 79 atoms): 17 to 69 s each on 16 vCPUs (AMD EPYC, Intel Xeon).", "r²SCAN single point, 6 runs (77 to 79 atoms): 5 to 11 s each on 16 vCPUs (AMD EPYC).", "HSE06 single point, 6 runs (77 to 79 atoms): 11 to 23 s each on 16 vCPUs (AMD EPYC, Intel Xeon)."]}